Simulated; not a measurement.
{"material": "amorphous Al₂Sr₂O₅ on 4H-SiC", "family": "amorphous insulators on GaN and silicon carbide", "design": {"channel": "4H-SiC", "host": "Sr", "guest": "Al", "share": 0.5, "nitrogen": 0}, "what": "one periodic stack of amorphous Al₂Sr₂O₅ and 4H-SiC(0001), with two interfaces", "formula": "Al24Sr24C120H24O72Si120", "method": "Quenched from the melt with the learned potential PET-MAD, and partly relaxed in r²SCAN with the channel's inner planes held. The barriers use this stack's line-up, HSE06 edges for the channel, and dielectric-dependent PBE0 edges for the vibrating glass. The channel is two mirrored halves, whose backs are capped with hydrogen and face each other across a gap.", "check_against_measurements": {"summary": "Barriers for holes were compared with 18 photoemission values from three groups, mostly of simple oxides on GaN. A change of insulator within one group's values was 0.63 eV off, against 1.03 eV for predicting no change, but among the metal oxides alone it was hardly better than predicting no change. Barriers for electrons failed the same check (1.6 eV off, no better than no change), and oxynitrides, the interface's own dipole and the other properties are unchecked.", "properties": {"barrier for holes": {"bar": "missed, with an error in a change of 0.63 eV, where 0.5 was allowed and predicting no change gives 1.03", "least_change_taken_as_resolved": "0.65 eV"}}, "failed": {"barrier for electrons": "an error in a change of 1.63 eV, against a bar of 0.50 and 1.60 for predicting no change"}}, "known_limit": "Against 12 measured cases on GaN and SiC, ten of this method's conduction edges were within about 0.8 eV, as often high as low. MgO's was about 3 eV too low, and that of an oxide of Al and Ti 1.5 eV too high. So a change in the barrier for electrons between insulators was no better than predicting none.", "caveats": ["By our own rule, a cell is partly crystallised if its cations' strongest Bragg peak is over half a perfect crystal's. Glassy ones have 0.15 to 0.4 of it, and some lie between.", "The hybrid's gaps of these glasses can miss those of real films by about 2 eV either way. Silica's is 9.9 eV against a measured 8.9 (Afanas'ev and Stesmans, 2000), and MgO's barriers on GaN are 2.3 eV for holes and 0.1 for electrons, against a measured 1.2 and 2.8 (Supardan and colleagues, 2019)."], "against_photoemission": "This very pair wasn't compared. In the check's Al₂O₃ on 4H-SiC, the insulator's conduction edge over the channel's valence edge is 0.82 eV below one group's measured value, and the barrier for holes is 0.71 eV above one group's measured value. In the check's Al₂Hf₂O₇ on 4H-SiC, the insulator's conduction edge over the channel's valence edge is 0.24 eV below one group's measured value, and the barrier for holes is 1.01 eV above one group's measured value. This design may miss by another amount.", "quench_ps": 13.8, "partly_crystallised": false, "strongest_bragg_peak_of_the_cations": 0.336, "barriers_ev": {"electrons": 1.348, "holes": 1.658}, "r2scan_gap_at_one_k_point_ev": 2.41, "largest_force_left_ev_angstrom": 0.108, "structure_from_learned_potential": {"lattice_angstrom": [[9.228, 5.328, 0.0], [-9.228, 5.328, 0.0], [0.0, 0.0, 48.485]], "sites_fractional": [["Si", 0.9982, 0.5028, 0.5649], ["Si", 0.1653, 0.8388, 0.5665], ["Si", 0.9983, 0.0021, 0.5654], ["Si", 0.1634, 0.3354, 0.5639], ["Si", 0.3331, 0.6699, 0.5651], ["Si", 0.3304, 0.1687, 0.5663], ["Si", 0.4993, 0.5039, 0.5656], ["Si", 0.6654, 0.8365, 0.5613], ["Si", 0.4986, 0.0037, 0.5624], ["Si", 0.665, 0.3365, 0.5681], ["Si", 0.832, 0.6681, 0.5649], ["Si", 0.8317, 0.1703, 0.5649], ["C", 0.1664, 0.6715, 0.5534], ["C", 0.3303, 0.0032, 0.5523], ["C", 0.1651, 0.1684, 0.5524], ["C", 0.3325, 0.5028, 0.5527], ["C", 0.4976, 0.8346, 0.5507], ["C", 0.4977, 0.3355, 0.5538], ["C", 0.6655, 0.6682, 0.5514], ["C", 0.8335, 0.0038, 0.5521], ["C", 0.6664, 0.1714, 0.5523], ["C", 0.8312, 0.5013, 0.5529], ["C", 0.999, 0.8355, 0.5526], ["C", 0.9977, 0.336, 0.5514], ["Si", 0.1665, 0.6678, 0.5136], ["Si", 0.3322, 0.0006, 0.5132], ["Si", 0.1667, 0.1667, 0.5133], ["Si", 0.3334, 0.5005, 0.5133], ["Si", 0.4991, 0.833, 0.5123], ["Si", 0.4995, 0.3334, 0.514], ["Si", 0.6664, 0.6662, 0.5127], ["Si", 0.834, 0.0011, 0.5129], ["Si", 0.6671, 0.1684, 0.5133], ["Si", 0.8326, 0.4997, 0.5136], ["Si", 0.0001, 0.8336, 0.5134], ["Si", 0.9992, 0.3337, 0.5129], ["C", 0.1667, 0.5, 0.5004], ["C", 0.3333, 0.8333, 0.5004], ["C", 0.1667, 1.0, 0.5004], ["C", 0.3333, 0.3333, 0.5004], ["C", 0.5, 0.6667, 0.5004], ["C", 0.5, 0.1667, 0.5004], ["C", 0.6667, 0.5, 0.5004], ["C", 0.8333, 0.8333, 0.5004], ["C", 0.6667, 1.0, 0.5004], ["C", 0.8333, 0.3333, 0.5004], ["C", 0.0, 0.6667, 0.5004], ["C", 0.0, 0.1667, 0.5004], ["Si", 0.1667, 0.5, 0.4613], ["Si", 0.3333, 0.8333, 0.4613], ["Si", 0.1667, 1.0, 0.4613], ["Si", 0.3333, 0.3333, 0.4613], ["Si", 0.5, 0.6667, 0.4613], ["Si", 0.5, 0.1667, 0.4613], ["Si", 0.6667, 0.5, 0.4613], ["Si", 0.8333, 0.8333, 0.4613], ["Si", 0.6667, 1.0, 0.4613], ["Si", 0.8333, 0.3333, 0.4613], ["Si", 0.0, 0.6667, 0.4613], ["Si", 0.0, 0.1667, 0.4613], ["C", 0.1667, 0.6667, 0.4483], ["C", 0.3333, 0.0, 0.4483], ["C", 0.1667, 0.1667, 0.4483], ["C", 0.3333, 0.5, 0.4483], ["C", 0.5, 0.8333, 0.4483], ["C", 0.5, 0.3333, 0.4483], ["C", 0.6667, 0.6667, 0.4483], ["C", 0.8333, 0.0, 0.4483], ["C", 0.6667, 0.1667, 0.4483], ["C", 0.8333, 0.5, 0.4483], ["C", 0.0, 0.8333, 0.4483], ["C", 0.0, 0.3333, 0.4483], ["Si", 0.1667, 0.6667, 0.4094], ["Si", 0.3333, 0.0, 0.4094], ["Si", 0.1667, 0.1667, 0.4094], ["Si", 0.3333, 0.5, 0.4094], ["Si", 0.5, 0.8333, 0.4094], ["Si", 0.5, 0.3333, 0.4094], ["Si", 0.6667, 0.6667, 0.4094], ["Si", 0.8333, 0.0, 0.4094], ["Si", 0.6667, 0.1667, 0.4094], ["Si", 0.8333, 0.5, 0.4094], ["Si", 0.0, 0.8333, 0.4094], ["Si", 0.0, 0.3333, 0.4094], ["C", 1.0, 0.5, 0.3965], ["C", 0.1667, 0.8333, 0.3965], ["C", 0.0, 0.0, 0.3965], ["C", 0.1667, 0.3333, 0.3965], ["C", 0.3333, 0.6667, 0.3965], ["C", 0.3333, 0.1667, 0.3965], ["C", 0.5, 0.5, 0.3965], ["C", 0.6667, 0.8333, 0.3965], ["C", 0.5, 1.0, 0.3965], ["C", 0.6667, 0.3333, 0.3965], ["C", 0.8333, 0.6667, 0.3965], ["C", 0.8333, 0.1667, 0.3965], ["Si", 1.0, 0.5, 0.3575], ["Si", 0.1667, 0.8333, 0.3575], ["Si", 0.0, 0.0, 0.3575], ["Si", 0.1667, 0.3333, 0.3575], ["Si", 0.3333, 0.6667, 0.3575], ["Si", 0.3333, 0.1667, 0.3575], ["Si", 0.5, 0.5, 0.3575], ["Si", 0.6667, 0.8333, 0.3575], ["Si", 0.5, 1.0, 0.3575], ["Si", 0.6667, 0.3333, 0.3575], ["Si", 0.8333, 0.6667, 0.3575], ["Si", 0.8333, 0.1667, 0.3575], ["C", 0.1667, 0.6667, 0.3445], ["C", 0.3333, 0.0, 0.3445], ["C", 0.1667, 0.1667, 0.3445], ["C", 0.3333, 0.5, 0.3445], ["C", 0.5, 0.8333, 0.3445], ["C", 0.5, 0.3333, 0.3445], ["C", 0.6667, 0.6667, 0.3445], ["C", 0.8333, 0.0, 0.3445], ["C", 0.6667, 0.1667, 0.3445], ["C", 0.8333, 0.5, 0.3445], ["C", 0.0, 0.8333, 0.3445], ["C", 0.0, 0.3333, 0.3445], ["H", 0.1667, 0.6667, 0.3224], ["H", 0.3333, 0.0, 0.3224], ["H", 0.1667, 0.1667, 0.3224], ["H", 0.3333, 0.5, 0.3224], ["H", 0.5, 0.8333, 0.3224], ["H", 0.5, 0.3333, 0.3224], ["H", 0.6667, 0.6667, 0.3224], ["H", 0.8333, 0.0, 0.3224], ["H", 0.6667, 0.1667, 0.3224], ["H", 0.8333, 0.5, 0.3224], ["H", 0.0, 0.8333, 0.3224], ["H", 0.0, 0.3333, 0.3224], ["Si", 0.0034, 0.5038, 0.9999], ["Si", 0.1689, 0.8383, 0.0004], ["Si", 0.0078, 0.0054, 0.9994], ["Si", 0.1716, 0.3366, 0.9972], ["Si", 0.3363, 0.6719, 0.9983], ["Si", 0.3321, 0.1699, 0.9989], ["Si", 0.5066, 0.508, 0.999], ["Si", 0.6711, 0.8387, 0.0006], ["Si", 0.5015, 0.0004, 0.0008], ["Si", 0.6691, 0.3358, 0.001], ["Si", 0.8388, 0.6702, 0.0013], ["Si", 0.8358, 0.1703, 0.0002], ["C", 0.1701, 0.671, 0.0126], ["C", 0.3355, 0.0037, 0.0125], ["C", 0.1697, 0.172, 0.0131], ["C", 0.3373, 0.505, 0.0111], ["C", 0.502, 0.8344, 0.0128], ["C", 0.5014, 0.3375, 0.0117], ["C", 0.6713, 0.6714, 0.0134], ["C", 0.8384, 0.0045, 0.0123], ["C", 0.6682, 0.1682, 0.0137], ["C", 0.8363, 0.5021, 0.0132], ["C", 0.0037, 0.837, 0.0133], ["C", 0.0039, 0.3368, 0.0118], ["Si", 0.1674, 0.6674, 0.0518], ["Si", 0.3334, 0.0007, 0.0518], ["Si", 0.1672, 0.168, 0.0517], ["Si", 0.3338, 0.5007, 0.051], ["Si", 0.4999, 0.8329, 0.0519], ["Si", 0.4996, 0.334, 0.0515], ["Si", 0.667, 0.6672, 0.0521], ["Si", 0.8346, 0.001, 0.0517], ["Si", 0.6669, 0.1668, 0.0523], ["Si", 0.8339, 0.5002, 0.0522], ["Si", 0.0009, 0.8342, 0.0521], ["Si", 0.001, 0.3338, 0.0514], ["C", 0.1667, 0.5, 0.0648], ["C", 0.3333, 0.8333, 0.0648], ["C", 0.1667, 1.0, 0.0648], ["C", 0.3333, 0.3333, 0.0648], ["C", 0.5, 0.6667, 0.0648], ["C", 0.5, 0.1667, 0.0648], ["C", 0.6667, 0.5, 0.0648], ["C", 0.8333, 0.8333, 0.0648], ["C", 0.6667, 1.0, 0.0648], ["C", 0.8333, 0.3333, 0.0648], ["C", 0.0, 0.6667, 0.0648], ["C", 0.0, 0.1667, 0.0648], ["Si", 0.1667, 0.5, 0.1039], ["Si", 0.3333, 0.8333, 0.1039], ["Si", 0.1667, 1.0, 0.1039], ["Si", 0.3333, 0.3333, 0.1039], ["Si", 0.5, 0.6667, 0.1039], ["Si", 0.5, 0.1667, 0.1039], ["Si", 0.6667, 0.5, 0.1039], ["Si", 0.8333, 0.8333, 0.1039], ["Si", 0.6667, 1.0, 0.1039], ["Si", 0.8333, 0.3333, 0.1039], ["Si", 0.0, 0.6667, 0.1039], ["Si", 0.0, 0.1667, 0.1039], ["C", 0.1667, 0.6667, 0.1169], ["C", 0.3333, 0.0, 0.1169], ["C", 0.1667, 0.1667, 0.1169], ["C", 0.3333, 0.5, 0.1169], ["C", 0.5, 0.8333, 0.1169], ["C", 0.5, 0.3333, 0.1169], ["C", 0.6667, 0.6667, 0.1169], ["C", 0.8333, 0.0, 0.1169], ["C", 0.6667, 0.1667, 0.1169], ["C", 0.8333, 0.5, 0.1169], ["C", 0.0, 0.8333, 0.1169], ["C", 0.0, 0.3333, 0.1169], ["Si", 0.1667, 0.6667, 0.1558], ["Si", 0.3333, 0.0, 0.1558], ["Si", 0.1667, 0.1667, 0.1558], ["Si", 0.3333, 0.5, 0.1558], ["Si", 0.5, 0.8333, 0.1558], ["Si", 0.5, 0.3333, 0.1558], ["Si", 0.6667, 0.6667, 0.1558], ["Si", 0.8333, 0.0, 0.1558], ["Si", 0.6667, 0.1667, 0.1558], ["Si", 0.8333, 0.5, 0.1558], ["Si", 0.0, 0.8333, 0.1558], ["Si", 0.0, 0.3333, 0.1558], ["C", 1.0, 0.5, 0.1687], ["C", 0.1667, 0.8333, 0.1687], ["C", 0.0, 0.0, 0.1687], ["C", 0.1667, 0.3333, 0.1687], ["C", 0.3333, 0.6667, 0.1687], ["C", 0.3333, 0.1667, 0.1687], ["C", 0.5, 0.5, 0.1687], ["C", 0.6667, 0.8333, 0.1687], ["C", 0.5, 1.0, 0.1687], ["C", 0.6667, 0.3333, 0.1687], ["C", 0.8333, 0.6667, 0.1687], ["C", 0.8333, 0.1667, 0.1687], ["Si", 1.0, 0.5, 0.2077], ["Si", 0.1667, 0.8333, 0.2077], ["Si", 0.0, 0.0, 0.2077], ["Si", 0.1667, 0.3333, 0.2077], ["Si", 0.3333, 0.6667, 0.2077], ["Si", 0.3333, 0.1667, 0.2077], ["Si", 0.5, 0.5, 0.2077], ["Si", 0.6667, 0.8333, 0.2077], ["Si", 0.5, 1.0, 0.2077], ["Si", 0.6667, 0.3333, 0.2077], ["Si", 0.8333, 0.6667, 0.2077], ["Si", 0.8333, 0.1667, 0.2077], ["C", 0.1667, 0.6667, 0.2207], ["C", 0.3333, 0.0, 0.2207], ["C", 0.1667, 0.1667, 0.2207], ["C", 0.3333, 0.5, 0.2207], ["C", 0.5, 0.8333, 0.2207], ["C", 0.5, 0.3333, 0.2207], ["C", 0.6667, 0.6667, 0.2207], ["C", 0.8333, 0.0, 0.2207], ["C", 0.6667, 0.1667, 0.2207], ["C", 0.8333, 0.5, 0.2207], ["C", 0.0, 0.8333, 0.2207], ["C", 0.0, 0.3333, 0.2207], ["H", 0.1667, 0.6667, 0.2428], ["H", 0.3333, 0.0, 0.2428], ["H", 0.1667, 0.1667, 0.2428], ["H", 0.3333, 0.5, 0.2428], ["H", 0.5, 0.8333, 0.2428], ["H", 0.5, 0.3333, 0.2428], ["H", 0.6667, 0.6667, 0.2428], ["H", 0.8333, 0.0, 0.2428], ["H", 0.6667, 0.1667, 0.2428], ["H", 0.8333, 0.5, 0.2428], ["H", 0.0, 0.8333, 0.2428], ["H", 0.0, 0.3333, 0.2428], ["O", 0.1924, 0.6503, 0.8624], ["Sr", 0.1716, 0.6757, 0.6363], ["Sr", 0.1671, 0.7715, 0.7706], ["Sr", 0.7257, 0.5636, 0.7384], ["Al", 0.9971, 0.3384, 0.6121], ["O", 0.4974, 0.9902, 0.5957], ["O", 0.0532, 0.7116, 0.8167], ["O", 0.1666, 0.8379, 0.9652], ["Sr", 0.6875, 0.5513, 0.8761], ["O", 0.8566, 0.3951, 0.7623], ["O", 0.1511, 0.3386, 0.5975], ["Al", 0.9362, 0.3812, 0.6738], ["O", 0.6368, 0.1365, 0.9191], ["O", 0.7701, 0.2178, 0.8256], ["Sr", 0.9104, 0.1987, 0.7878], ["Al", 0.8741, 0.8796, 0.9006], ["Al", 0.4287, 0.2666, 0.8563], ["O", 0.6338, 0.2979, 0.7243], ["O", 0.8193, 0.169, 0.9659], ["Sr", 0.1837, 0.8856, 0.8841], ["O", 0.2516, 0.2859, 0.6843], ["O", 0.6732, 0.8316, 0.9664], ["O", 0.1614, 0.0522, 0.7779], ["O", 0.0537, 0.1594, 0.8212], ["O", 0.1335, 0.0319, 0.7187], ["Al", 0.671, 0.6844, 0.6114], ["O", 0.8155, 0.6684, 0.5984], ["O", 0.3265, 0.6866, 0.9641], ["O", 0.2998, 0.1509, 0.8308], ["O", 0.5392, 0.0455, 0.6913], ["O", 0.7227, 0.7502, 0.6438], ["Sr", 0.3147, 0.5848, 0.7149], ["O", 0.7489, 0.2821, 0.6651], ["Al", 1.0, 0.4366, 0.7385], ["O", 0.1055, 0.6191, 0.7305], ["O", 0.1796, 0.532, 0.8094], ["O", 0.0529, 0.3687, 0.8921], ["O", 0.6746, 0.3248, 0.9671], ["Sr", 0.3711, 0.364, 0.9296], ["Sr", 0.3652, 0.2528, 0.7491], ["Al", 0.6464, 0.696, 0.6778], ["O", 0.7266, 0.7151, 0.9181], ["Sr", 0.5303, 0.145, 0.634], ["Al", 0.2509, 0.4891, 0.78], ["Al", 0.0641, 0.5391, 0.8879], ["O", 0.474, 0.4662, 0.7219], ["Sr", 0.8439, 0.0167, 0.6398], ["O", 0.5712, 0.3007, 0.7786], ["O", 0.8821, 0.4902, 0.882], ["Sr", 0.7903, 0.2142, 0.874], ["O", 0.9782, 0.5608, 0.6665], ["O", 0.801, 0.9956, 0.901], ["Sr", 0.8159, 0.4544, 0.8146], ["Sr", 0.7805, 0.0542, 0.7179], ["O", 0.5762, 0.3553, 0.9128], ["O", 0.6553, 0.8317, 0.5963], ["O", 0.6602, 0.3344, 0.6011], ["Al", 0.1159, 0.103, 0.6862], ["O", 0.3713, 0.3655, 0.8763], ["O", 0.1633, 0.8548, 0.6009], ["O", 0.8793, 0.9966, 0.7574], ["Sr", 0.1913, 0.3848, 0.8503], ["Al", 0.1757, 0.0006, 0.9458], ["Sr", 0.9903, 0.1784, 0.9316], ["Al", 0.2116, 0.1904, 0.8043], ["Sr", 0.0523, 0.7621, 0.7005], ["O", 0.6471, 0.0827, 0.763], ["O", 0.1768, 0.3374, 0.9639], ["O", 0.0309, 0.3458, 0.6467], ["O", 0.7698, 0.6513, 0.6922], ["O", 0.8331, 0.6686, 0.9673], ["O", 0.3746, 0.6508, 0.763], ["Sr", 0.7545, 0.5107, 0.6488], ["Al", 0.1521, 0.0033, 0.6165], ["O", 0.0041, 0.0027, 0.5994], ["O", 0.9665, 0.7815, 0.7498], ["O", 0.1525, 0.0345, 0.6515], ["O", 0.5122, 0.5266, 0.5996], ["O", 0.596, 0.3802, 0.8404], ["Sr", 0.3038, 0.3529, 0.6353], ["Al", 0.6944, 0.6897, 0.9534], ["O", 0.3159, 0.1597, 0.9654], ["O", 0.3036, 0.7547, 0.6778], ["O", 0.3588, 0.8449, 0.8121], ["O", 0.4859, 0.5373, 0.6658], ["Al", 0.6722, 0.2555, 0.7572], ["O", 0.0257, 0.0055, 0.9663], ["Sr", 0.8257, 0.4976, 0.9317], ["O", 0.9036, 0.8143, 0.8694], ["Al", 0.4873, 0.8757, 0.6781], ["O", 0.3056, 0.3637, 0.7902], ["O", 0.3131, 0.1551, 0.6008], ["O", 0.3517, 0.6892, 0.5993], ["Al", 0.5075, 0.8474, 0.6108], ["O", 0.942, 0.3342, 0.7079], ["Al", 0.6593, 0.1648, 0.9546], ["Sr", 0.5633, 0.8743, 0.9262], ["Sr", 0.5119, 0.1202, 0.8162], ["O", 0.0514, 0.9653, 0.9162], ["O", 0.0034, 0.4951, 0.5987], ["Al", 0.0232, 0.9669, 0.7504], ["O", 0.4597, 0.1276, 0.8718], ["O", 0.5314, 0.5327, 0.9648], ["O", 0.846, 0.18, 0.5988], ["O", 0.1265, 0.6645, 0.9165], ["Al", 0.4394, 0.3936, 0.6892], ["Al", 0.1662, 0.677, 0.9514], ["Al", 0.6131, 0.2304, 0.6915], ["O", 0.0139, 0.5239, 0.9661], ["Al", 0.2036, 0.6911, 0.8267], ["O", 0.5137, 0.2966, 0.6726], ["Al", 0.4936, 0.1679, 0.9073], ["Sr", 0.0015, 0.9058, 0.8253], ["O", 0.9369, 0.055, 0.6828], ["Sr", 0.5513, 0.8503, 0.7841], ["O", 0.553, 0.9133, 0.6432], ["O", 0.1132, 0.386, 0.7557], ["O", 0.5913, 0.8082, 0.6944], ["O", 0.324, 0.0395, 0.9212], ["O", 0.5156, 0.0041, 0.9671]]}, "structure_after_r2scan": {"lattice_angstrom": [[9.228, 5.328, 0.0], [-9.228, 5.328, 0.0], [0.0, 0.0, 48.485]], "sites_fractional": [["Si", 0.9979, 0.4986, 0.5657], ["Si", 0.1652, 0.8333, 0.5661], ["Si", 0.9984, 0.9986, 0.5661], ["Si", 0.1636, 0.3321, 0.5639], ["Si", 0.3312, 0.6647, 0.565], ["Si", 0.3292, 0.1638, 0.567], ["Si", 0.4979, 0.4989, 0.5658], ["Si", 0.6651, 0.8324, 0.562], ["Si", 0.4993, 0.9996, 0.5628], ["Si", 0.6641, 0.3319, 0.5684], ["Si", 0.8325, 0.6647, 0.5652], ["Si", 0.8312, 0.1663, 0.5652], ["C", 0.1651, 0.6665, 0.5533], ["C", 0.3312, 0.9997, 0.5525], ["C", 0.1648, 0.1649, 0.5527], ["C", 0.3322, 0.4992, 0.5525], ["C", 0.4976, 0.8308, 0.5509], ["C", 0.4968, 0.3312, 0.5541], ["C", 0.6652, 0.6649, 0.5517], ["C", 0.833, 0.9999, 0.5526], ["C", 0.6661, 0.1678, 0.5524], ["C", 0.8314, 0.4979, 0.5533], ["C", 0.9989, 0.8325, 0.5527], ["C", 0.9973, 0.3327, 0.5516], ["Si", 0.1661, 0.6667, 0.5137], ["Si", 0.3325, 0.0003, 0.5134], ["Si", 0.1666, 0.166, 0.5135], ["Si", 0.3334, 0.4999, 0.5133], ["Si", 0.4992, 0.8324, 0.5125], ["Si", 0.4992, 0.3325, 0.5142], ["Si", 0.6663, 0.6657, 0.513], ["Si", 0.834, 0.0004, 0.5132], ["Si", 0.6671, 0.1679, 0.5135], ["Si", 0.8328, 0.4991, 0.5139], ["Si", 0.9999, 0.8332, 0.5136], ["Si", 0.999, 0.3333, 0.5131], ["C", 0.1667, 0.5, 0.5004], ["C", 0.3333, 0.8333, 0.5004], ["C", 0.1667, 1.0, 0.5004], ["C", 0.3333, 0.3333, 0.5004], ["C", 0.5, 0.6667, 0.5004], ["C", 0.5, 0.1667, 0.5004], ["C", 0.6667, 0.5, 0.5004], ["C", 0.8333, 0.8333, 0.5004], ["C", 0.6667, 1.0, 0.5004], ["C", 0.8333, 0.3333, 0.5004], ["C", 0.0, 0.6667, 0.5004], ["C", 0.0, 0.1667, 0.5004], ["Si", 0.1667, 0.5, 0.4613], ["Si", 0.3333, 0.8333, 0.4613], ["Si", 0.1667, 1.0, 0.4613], ["Si", 0.3333, 0.3333, 0.4613], ["Si", 0.5, 0.6667, 0.4613], ["Si", 0.5, 0.1667, 0.4613], ["Si", 0.6667, 0.5, 0.4613], ["Si", 0.8333, 0.8333, 0.4613], ["Si", 0.6667, 1.0, 0.4613], ["Si", 0.8333, 0.3333, 0.4613], ["Si", 0.0, 0.6667, 0.4613], ["Si", 0.0, 0.1667, 0.4613], ["C", 0.1667, 0.6667, 0.4483], ["C", 0.3333, 0.0, 0.4483], ["C", 0.1667, 0.1667, 0.4483], ["C", 0.3333, 0.5, 0.4483], ["C", 0.5, 0.8333, 0.4483], ["C", 0.5, 0.3333, 0.4483], ["C", 0.6667, 0.6667, 0.4483], ["C", 0.8333, 0.0, 0.4483], ["C", 0.6667, 0.1667, 0.4483], ["C", 0.8333, 0.5, 0.4483], ["C", 0.0, 0.8333, 0.4483], ["C", 0.0, 0.3333, 0.4483], ["Si", 0.1667, 0.6667, 0.4094], ["Si", 0.3333, 0.0, 0.4094], ["Si", 0.1667, 0.1667, 0.4094], ["Si", 0.3333, 0.5, 0.4094], ["Si", 0.5, 0.8333, 0.4094], ["Si", 0.5, 0.3333, 0.4094], ["Si", 0.6667, 0.6667, 0.4094], ["Si", 0.8333, 0.0, 0.4094], ["Si", 0.6667, 0.1667, 0.4094], ["Si", 0.8333, 0.5, 0.4094], ["Si", 0.0, 0.8333, 0.4094], ["Si", 0.0, 0.3333, 0.4094], ["C", 1.0, 0.5, 0.3965], ["C", 0.1667, 0.8333, 0.3965], ["C", 0.0, 0.0, 0.3965], ["C", 0.1667, 0.3333, 0.3965], ["C", 0.3333, 0.6667, 0.3965], ["C", 0.3333, 0.1667, 0.3965], ["C", 0.5, 0.5, 0.3965], ["C", 0.6667, 0.8333, 0.3965], ["C", 0.5, 1.0, 0.3965], ["C", 0.6667, 0.3333, 0.3965], ["C", 0.8333, 0.6667, 0.3965], ["C", 0.8333, 0.1667, 0.3965], ["Si", 1.0, 0.5, 0.3575], ["Si", 0.1667, 0.8333, 0.3575], ["Si", 0.0, 0.0, 0.3575], ["Si", 0.1667, 0.3333, 0.3575], ["Si", 0.3333, 0.6667, 0.3575], ["Si", 0.3333, 0.1667, 0.3575], ["Si", 0.5, 0.5, 0.3575], ["Si", 0.6667, 0.8333, 0.3575], ["Si", 0.5, 1.0, 0.3575], ["Si", 0.6667, 0.3333, 0.3575], ["Si", 0.8333, 0.6667, 0.3575], ["Si", 0.8333, 0.1667, 0.3575], ["C", 0.1667, 0.6667, 0.3445], ["C", 0.3333, 0.0, 0.3445], ["C", 0.1667, 0.1667, 0.3445], ["C", 0.3333, 0.5, 0.3445], ["C", 0.5, 0.8333, 0.3445], ["C", 0.5, 0.3333, 0.3445], ["C", 0.6667, 0.6667, 0.3445], ["C", 0.8333, 0.0, 0.3445], ["C", 0.6667, 0.1667, 0.3445], ["C", 0.8333, 0.5, 0.3445], ["C", 0.0, 0.8333, 0.3445], ["C", 0.0, 0.3333, 0.3445], ["H", 0.1667, 0.6667, 0.3224], ["H", 0.3333, 0.0, 0.3224], ["H", 0.1667, 0.1667, 0.3224], ["H", 0.3333, 0.5, 0.3224], ["H", 0.5, 0.8333, 0.3224], ["H", 0.5, 0.3333, 0.3224], ["H", 0.6667, 0.6667, 0.3224], ["H", 0.8333, 0.0, 0.3224], ["H", 0.6667, 0.1667, 0.3224], ["H", 0.8333, 0.5, 0.3224], ["H", 0.0, 0.8333, 0.3224], ["H", 0.0, 0.3333, 0.3224], ["Si", 0.001, 0.4998, 0.0002], ["Si", 0.1667, 0.8329, 0.0005], ["Si", 0.0063, 0.0008, 0.9994], ["Si", 0.1689, 0.3319, 0.9973], ["Si", 0.3346, 0.6678, 0.9987], ["Si", 0.3293, 0.1638, 0.9987], ["Si", 0.5031, 0.5026, 0.9992], ["Si", 0.6692, 0.834, 0.0005], ["Si", 0.4993, 0.9966, 0.0012], ["Si", 0.6673, 0.3321, 0.0011], ["Si", 0.8359, 0.666, 0.0014], ["Si", 0.8341, 0.1667, 0.0004], ["C", 0.1684, 0.6671, 0.0128], ["C", 0.3332, 0.9992, 0.0127], ["C", 0.168, 0.1679, 0.0131], ["C", 0.3348, 0.5009, 0.0113], ["C", 0.5009, 0.8311, 0.0129], ["C", 0.4989, 0.3328, 0.0116], ["C", 0.6686, 0.6672, 0.0135], ["C", 0.8367, 0.0006, 0.0121], ["C", 0.6666, 0.165, 0.0139], ["C", 0.8343, 0.4987, 0.0133], ["C", 0.0017, 0.8328, 0.0133], ["C", 0.0021, 0.3333, 0.012], ["Si", 0.1671, 0.6668, 0.0518], ["Si", 0.3329, 0.9999, 0.0518], ["Si", 0.1669, 0.1673, 0.0515], ["Si", 0.3334, 0.5, 0.051], ["Si", 0.4998, 0.8323, 0.0519], ["Si", 0.499, 0.333, 0.0513], ["Si", 0.6666, 0.6666, 0.0521], ["Si", 0.8344, 0.0003, 0.0516], ["Si", 0.6667, 0.1664, 0.0523], ["Si", 0.8336, 0.4996, 0.0521], ["Si", 0.0006, 0.8335, 0.052], ["Si", 0.0006, 0.3331, 0.0514], ["C", 0.1667, 0.5, 0.0648], ["C", 0.3333, 0.8333, 0.0648], ["C", 0.1667, 1.0, 0.0648], ["C", 0.3333, 0.3333, 0.0648], ["C", 0.5, 0.6667, 0.0648], ["C", 0.5, 0.1667, 0.0648], ["C", 0.6667, 0.5, 0.0648], ["C", 0.8333, 0.8333, 0.0648], ["C", 0.6667, 1.0, 0.0648], ["C", 0.8333, 0.3333, 0.0648], ["C", 0.0, 0.6667, 0.0648], ["C", 0.0, 0.1667, 0.0648], ["Si", 0.1667, 0.5, 0.1039], ["Si", 0.3333, 0.8333, 0.1039], ["Si", 0.1667, 1.0, 0.1039], ["Si", 0.3333, 0.3333, 0.1039], ["Si", 0.5, 0.6667, 0.1039], ["Si", 0.5, 0.1667, 0.1039], ["Si", 0.6667, 0.5, 0.1039], ["Si", 0.8333, 0.8333, 0.1039], ["Si", 0.6667, 1.0, 0.1039], ["Si", 0.8333, 0.3333, 0.1039], ["Si", 0.0, 0.6667, 0.1039], ["Si", 0.0, 0.1667, 0.1039], ["C", 0.1667, 0.6667, 0.1169], ["C", 0.3333, 0.0, 0.1169], ["C", 0.1667, 0.1667, 0.1169], ["C", 0.3333, 0.5, 0.1169], ["C", 0.5, 0.8333, 0.1169], ["C", 0.5, 0.3333, 0.1169], ["C", 0.6667, 0.6667, 0.1169], ["C", 0.8333, 0.0, 0.1169], ["C", 0.6667, 0.1667, 0.1169], ["C", 0.8333, 0.5, 0.1169], ["C", 0.0, 0.8333, 0.1169], ["C", 0.0, 0.3333, 0.1169], ["Si", 0.1667, 0.6667, 0.1558], ["Si", 0.3333, 0.0, 0.1558], ["Si", 0.1667, 0.1667, 0.1558], ["Si", 0.3333, 0.5, 0.1558], ["Si", 0.5, 0.8333, 0.1558], ["Si", 0.5, 0.3333, 0.1558], ["Si", 0.6667, 0.6667, 0.1558], ["Si", 0.8333, 0.0, 0.1558], ["Si", 0.6667, 0.1667, 0.1558], ["Si", 0.8333, 0.5, 0.1558], ["Si", 0.0, 0.8333, 0.1558], ["Si", 0.0, 0.3333, 0.1558], ["C", 1.0, 0.5, 0.1687], ["C", 0.1667, 0.8333, 0.1687], ["C", 0.0, 0.0, 0.1687], ["C", 0.1667, 0.3333, 0.1687], ["C", 0.3333, 0.6667, 0.1687], ["C", 0.3333, 0.1667, 0.1687], ["C", 0.5, 0.5, 0.1687], ["C", 0.6667, 0.8333, 0.1687], ["C", 0.5, 1.0, 0.1687], ["C", 0.6667, 0.3333, 0.1687], ["C", 0.8333, 0.6667, 0.1687], ["C", 0.8333, 0.1667, 0.1687], ["Si", 1.0, 0.5, 0.2077], ["Si", 0.1667, 0.8333, 0.2077], ["Si", 0.0, 0.0, 0.2077], ["Si", 0.1667, 0.3333, 0.2077], ["Si", 0.3333, 0.6667, 0.2077], ["Si", 0.3333, 0.1667, 0.2077], ["Si", 0.5, 0.5, 0.2077], ["Si", 0.6667, 0.8333, 0.2077], ["Si", 0.5, 1.0, 0.2077], ["Si", 0.6667, 0.3333, 0.2077], ["Si", 0.8333, 0.6667, 0.2077], ["Si", 0.8333, 0.1667, 0.2077], ["C", 0.1667, 0.6667, 0.2207], ["C", 0.3333, 0.0, 0.2207], ["C", 0.1667, 0.1667, 0.2207], ["C", 0.3333, 0.5, 0.2207], ["C", 0.5, 0.8333, 0.2207], ["C", 0.5, 0.3333, 0.2207], ["C", 0.6667, 0.6667, 0.2207], ["C", 0.8333, 0.0, 0.2207], ["C", 0.6667, 0.1667, 0.2207], ["C", 0.8333, 0.5, 0.2207], ["C", 0.0, 0.8333, 0.2207], ["C", 0.0, 0.3333, 0.2207], ["H", 0.1667, 0.6667, 0.2428], ["H", 0.3333, 0.0, 0.2428], ["H", 0.1667, 0.1667, 0.2428], ["H", 0.3333, 0.5, 0.2428], ["H", 0.5, 0.8333, 0.2428], ["H", 0.5, 0.3333, 0.2428], ["H", 0.6667, 0.6667, 0.2428], ["H", 0.8333, 0.0, 0.2428], ["H", 0.6667, 0.1667, 0.2428], ["H", 0.8333, 0.5, 0.2428], ["H", 0.0, 0.8333, 0.2428], ["H", 0.0, 0.3333, 0.2428], ["O", 0.1897, 0.6137, 0.8625], ["Sr", 0.176, 0.6769, 0.6377], ["Sr", 0.1669, 0.7391, 0.7721], ["Sr", 0.7154, 0.5236, 0.738], ["Al", 0.9984, 0.3304, 0.6122], ["O", 0.5017, 0.983, 0.5961], ["O", 0.0496, 0.6688, 0.817], ["O", 0.1635, 0.8278, 0.9652], ["Sr", 0.6805, 0.5203, 0.8757], ["O", 0.859, 0.3463, 0.7638], ["O", 0.1526, 0.3355, 0.5973], ["Al", 0.9402, 0.3534, 0.6738], ["O", 0.6323, 0.1215, 0.92], ["O", 0.7695, 0.1783, 0.8263], ["Sr", 0.9092, 0.1546, 0.7888], ["Al", 0.8617, 0.8546, 0.8999], ["Al", 0.4305, 0.2343, 0.8547], ["O", 0.6496, 0.2713, 0.7244], ["O", 0.8169, 0.1635, 0.9663], ["Sr", 0.173, 0.8693, 0.8822], ["O", 0.2505, 0.2373, 0.6829], ["O", 0.6705, 0.8228, 0.9663], ["O", 0.1529, 0.9973, 0.7785], ["O", 0.041, 0.0955, 0.8225], ["O", 0.1184, 0.9838, 0.7189], ["Al", 0.6684, 0.673, 0.6114], ["O", 0.8163, 0.6637, 0.5988], ["O", 0.3249, 0.6809, 0.9646], ["O", 0.3008, 0.1025, 0.8315], ["O", 0.5512, 0.0185, 0.694], ["O", 0.7084, 0.7272, 0.6446], ["Sr", 0.3201, 0.5508, 0.7167], ["O", 0.7544, 0.2502, 0.6642], ["Al", 0.003, 0.3959, 0.7397], ["O", 0.1114, 0.5801, 0.7334], ["O", 0.1751, 0.4842, 0.8102], ["O", 0.0507, 0.3419, 0.8936], ["O", 0.6729, 0.3194, 0.9674], ["Sr", 0.3661, 0.3472, 0.9297], ["Sr", 0.3569, 0.2077, 0.7507], ["Al", 0.6391, 0.665, 0.6782], ["O", 0.7168, 0.6911, 0.9178], ["Sr", 0.5239, 0.1328, 0.6336], ["Al", 0.2496, 0.4398, 0.7813], ["Al", 0.0635, 0.5135, 0.8887], ["O", 0.4635, 0.4169, 0.723], ["Sr", 0.8295, 0.0031, 0.6403], ["O", 0.5666, 0.25, 0.7786], ["O", 0.8806, 0.4651, 0.8836], ["Sr", 0.7811, 0.1874, 0.8754], ["O", 0.9804, 0.5323, 0.6666], ["O", 0.7895, 0.9716, 0.9016], ["Sr", 0.8126, 0.411, 0.8133], ["Sr", 0.7835, 0.0151, 0.7185], ["O", 0.5727, 0.3383, 0.9137], ["O", 0.6534, 0.8233, 0.5972], ["O", 0.6583, 0.3263, 0.6015], ["Al", 0.1107, 0.0561, 0.6852], ["O", 0.3664, 0.3269, 0.8748], ["O", 0.1631, 0.8434, 0.6003], ["O", 0.867, 0.9401, 0.7602], ["Sr", 0.1737, 0.3331, 0.8513], ["Al", 0.1691, 0.9851, 0.9454], ["Sr", 0.9815, 0.1563, 0.9325], ["Al", 0.2008, 0.1308, 0.8061], ["Sr", 0.0535, 0.7183, 0.7027], ["O", 0.6501, 0.0408, 0.7626], ["O", 0.172, 0.3283, 0.9641], ["O", 0.0353, 0.3209, 0.6465], ["O", 0.7603, 0.6171, 0.6922], ["O", 0.8276, 0.6617, 0.9676], ["O", 0.3854, 0.5964, 0.7651], ["Sr", 0.7599, 0.4901, 0.6479], ["Al", 0.1489, 0.9861, 0.6166], ["O", 0.0045, 0.9964, 0.6003], ["O", 0.9565, 0.7315, 0.7513], ["O", 0.1506, 0.9829, 0.6523], ["O", 0.5088, 0.5178, 0.5999], ["O", 0.5975, 0.3528, 0.8391], ["Sr", 0.2945, 0.3446, 0.6361], ["Al", 0.6872, 0.6778, 0.9532], ["O", 0.3108, 0.1469, 0.9653], ["O", 0.2959, 0.73, 0.6817], ["O", 0.3584, 0.7969, 0.8117], ["O", 0.4738, 0.5051, 0.6686], ["Al", 0.6736, 0.2136, 0.757], ["O", 0.0242, 0.9972, 0.9662], ["Sr", 0.8245, 0.4928, 0.9319], ["O", 0.8879, 0.7858, 0.8686], ["Al", 0.4805, 0.8476, 0.68], ["O", 0.2906, 0.3054, 0.7923], ["O", 0.3087, 0.1447, 0.6015], ["O", 0.3461, 0.6798, 0.5992], ["Al", 0.502, 0.8349, 0.6107], ["O", 0.9475, 0.304, 0.7077], ["Al", 0.657, 0.1587, 0.955], ["Sr", 0.5522, 0.8628, 0.9274], ["Sr", 0.5105, 0.073, 0.8166], ["O", 0.038, 0.9361, 0.9162], ["O", 0.0032, 0.4883, 0.5998], ["Al", 0.0137, 0.9167, 0.7511], ["O", 0.4727, 0.1072, 0.8721], ["O", 0.5249, 0.5232, 0.965], ["O", 0.8455, 0.1741, 0.5991], ["O", 0.1287, 0.649, 0.9162], ["Al", 0.4351, 0.3537, 0.6896], ["Al", 0.1641, 0.6671, 0.9512], ["Al", 0.6245, 0.2032, 0.6917], ["O", 0.0111, 0.5187, 0.9664], ["Al", 0.2007, 0.6467, 0.8268], ["O", 0.5265, 0.2736, 0.6736], ["Al", 0.4901, 0.1518, 0.9073], ["Sr", 0.9575, 0.8376, 0.8213], ["O", 0.9348, 0.0194, 0.6815], ["Sr", 0.5575, 0.8085, 0.7833], ["O", 0.5277, 0.8847, 0.6442], ["O", 0.1141, 0.3397, 0.7562], ["O", 0.5841, 0.7758, 0.6953], ["O", 0.3151, 0.0274, 0.9201], ["O", 0.5125, 0.9994, 0.9676]]}, "definitions": "The barrier for holes is the channel's valence edge less the insulator's, and that for electrons is the insulator's conduction edge less the channel's. By our own rule, the glass's valence edge passes over one filled level for every 20 anions, which in oxides usually puts it 0.2 to 0.7 eV under the highest, and with nitrogen can put it further. Its conduction edge passes over up to as many empty levels that are spread over fewer than ten atoms.", "run_times": ["r²SCAN and HSE06 on the channel's crystal (8 atoms): 8 s on 16 vCPUs (Intel Xeon).", "melt, quench and vibrations of the glass with PET-MAD, 6 runs (108 atoms): 1,453 to 2,055 s each on 4 vCPUs (AMD EPYC).", "r²SCAN relaxation of the glass in the DFT code, 6 runs (108 atoms): 130 to 742 s each on 16 vCPUs (AMD EPYC).", "levels of the glass in the DFT code, once with HSE06 and twice with dielectric-dependent PBE0, 6 runs (108 atoms): 203 to 327 s each on 16 vCPUs (AMD EPYC).", "melt and quench of the insulator on the channel with PET-MAD, 10 runs (288 atoms): 897 to 3,015 s each on 16 vCPUs (AMD EPYC, Intel Xeon).", "r²SCAN relaxation of the stack in the DFT code, 10 runs (384 atoms): 194 to 441 s each on 16 vCPUs (AMD EPYC, Intel Xeon)."]}